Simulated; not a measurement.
{"formula": "Tl2TcI2Br4", "space_group": "C2/m", "property": "refractive index and optical absorption", "method": {"name": "r²SCAN+rVV10 by independent particles, moved to HSE06's gap, without excitons, local fields, phonons or spin–orbit coupling", "program": "dft", "known_error": "We have no test on magnets, and in our tests on 54 other crystals with direct gaps over 1.2 eV, it missed the refractive index measured below the gap by 3% on average."}, "notes": ["In a magnet one shift for all transitions is crude, and those within an ion's own shell, which colour many such crystals, are missing. With Tl, spin–orbit coupling could lower the edge by anything from almost nothing to about 1.2 eV, and no value from this spectrum is corrected for that. If p, d or f levels of Tl and I form a band edge, spin–orbit coupling mixes them, which can brighten a weak or forbidden transition, though not one that parity forbids.", "Spin–orbit coupling, which is left out, may change the gap and this spectrum.", "The onsets share the error of HSE06's gap. In our one test on a magnet of a 4d or 5d metal HSE06's gap was about 2 eV wider than the measured one, and in 44 magnetic insulators of 3d metals it missed by 0.7 eV on average.", "The remaining notes are on the crystal's structure and ground state.", "The crystal's structure is within 0.1 Å of space group I4/m.", "Without a U, the gap in r²SCAN+rVV10 of a compound with moments on an open d shell can be several times too narrow.", "r²SCAN+rVV10 can choose the wrong magnetic order, or give one to a crystal that really has none."], "values": {"refractive_index_at_long_wavelengths": 2.48, "electronic_permittivity": 6.13, "refractive_index_at_589_nm": 2.93, "refractive_index_at_589_nm_by_polarisation": {"along c": 2.87, "perpendicular to the bc plane": 2.9, "along b": 3.01}, "birefringence_at_long_wavelengths": 0.045, "birefringence_at_589_nm": 0.145, "abbe_number": null, "onset_of_direct_absorption_at_1_per_μm_eV": 2.21, "onset_above_band_gap_eV": 0.21, "onset_of_direct_absorption_at_10_per_μm_eV": 2.35, "direct_absorption_at_589_nm_per_μm": 0, "efficiency_of_an_ideal_solar_cell_0.5_μm_thick_by_direct_absorption_percent": 16.8}, "structure": {"cell": {"a": 10.178, "b": 11.17, "c": 7.188, "beta": 135.09}, "sites": [["Tl", "4h", 0, 0.2496, 0.5], ["Tc", "2a", 0, 0, 0], ["I", "4g", 0, 0.2452, 0], ["Br", "4i", 0.1898, 0, 0.4838], ["Br", "4i", 0.2935, 0, 0.1046]], "relaxed_in": "r²SCAN+rVV10", "starting_structure": "a calculated one from the Alexandria database"}, "ground_state": {"method": "r²SCAN+rVV10", "program": "dft", "energy_above_hull_meV_per_atom": 0, "magnetic_order": "antiferromagnetic"}, "notes_on_the_results": {"notes": ["Every transition is moved up by 0.62 eV, which makes the least direct gap 2.12 eV, as in HSE06. The band gap in HSE06 is 2.00 eV, and without phonons nothing is absorbed between the two.", "The transition across r²SCAN+rVV10's least direct gap is forbidden or nearly so: its Kane energy 2|p|²/m is under 0.01 eV. The first transition at that point whose mean Kane energy is 1 eV or more lies 1.40 eV higher.", "The polarisations' onsets lie close together: their spread, from where one reaches 1 per μm to where all do, is 0.07 eV.", "Up to 9 eV, the mean ε₂, smoothed by 0.1 eV, has peaks of 4.8 at 2.7 eV and 7.3 at 6.0 eV.", "The mean index rises by 0.3304 from 656 to 486 nm, for an Abbe number of 5.9, which doesn't count, since the crystal absorbs at or near those wavelengths.", "Sunlight (AM1.5G) offers 14.6 mA/cm² above the band gap of 2.00 eV, of which a film 500 nm thick on a mirror, with no reflection at its front, absorbs 10.8 by direct transitions. With only the radiative loss of a perfect absorber with that gap, a film's efficiency would be 16.8%."]}, "run_times": {"this_property": ["HSE06 single point with band energies (18 atoms, 12 k-points, bands at 8 k-points, spin-polarised): 2.3 min on 16 vCPUs (Intel Xeon).", "r²SCAN+rVV10 single point with independent-particle optics (18 atoms, 64 k-points, 213 bands, k·p interpolation between the k-points, spin-polarised): 2.5 min on 16 vCPUs (Intel Xeon).", "r²SCAN+rVV10 single point with independent-particle optics (18 atoms, 64 k-points, 1 k-point for the optics, 40 empty bands, spin-polarised): 91 s on 16 vCPUs (Intel Xeon).", "Together these used 1.7 vCPU-hours."]}}